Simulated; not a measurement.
{"formula": "La2ZnGe2", "space_group": "C2/m", "property": "relaxed structure and formation energy", "method": {"name": "r²SCAN", "program": "dft", "known_error": "On alloys and other crystals with few anions or none in our tests, it missed measured formation enthalpies by 0.05 eV per atom and volumes by 1.5% on average. Its competing phases and elements may have used any of our builds. Put on one zero, their energies agreed within 0.13 meV per atom in nine of ten, but about one magnetic run in fifty ended in another state."}, "notes": ["The hull is built from a list of measured and predicted phases of these elements, in the same method. Most of those were relaxed by a learned potential and then loosely by DFT, which in a few left the potential's cell as it was.", "The states at the Fermi level are averaged over about 0.1 eV.", "A label such as La1 counts that element's sites, in the structure's order.", "The formation energy is relative to double hcp La, hcp Zn and diamond Ge.", "Our list of phases has no other structure of this formula, so none was compared."], "caution": "Some of these results are doubtful; see the notes after them.", "values": {"formation_energy_eV_per_atom": -0.827, "energy_above_hull_meV_per_atom": 31, "cohesive_energy_eV_per_atom": 4.25, "band_gap_eV": 0.0, "states_at_fermi_level_per_eV_per_atom": 0.44, "unenhanced_sommerfeld_coefficient_mJ_per_K2_per_mol_of_atoms": 1.04, "density_g_per_cm3": 6.52, "volume_Å3_per_atom": 24.89, "magnetic_order": "ferromagnetic", "kind_of_order_is_decided_in_this_method": false, "net_moment_μB_per_formula_unit": 0.49, "dimensions_of_bonding": 3, "is_polar": false, "nearest_neighbours_Å": {"Zn–Ge": 2.44, "La–Ge": 3.13}, "neighbours": {"La1": "6 Ge at 3.13 to 3.42 Å, 1 La at 3.25 Å and 2 Zn at 3.30 Å", "La2": "7 Ge at 3.17 to 3.36 Å and 4 Zn (1 at 3.26, 2 at 3.28 and 1 at 3.36 Å)", "Zn": "3 Ge (1 at 2.44 and 2 at 2.47 Å) and 6 La at 3.26 to 3.36 Å", "Ge1": "2 Zn at 2.47 Å, 1 Ge at 2.49 Å and 6 La at 3.23 to 3.36 Å", "Ge2": "1 Zn at 2.44 Å and 7 La at 3.13 to 3.42 Å"}, "lowest_mixture_of_other_formulas": [{"formula": "LaZnGe", "space_group": "P6_3/mmc", "share_of_atoms": 0.6, "formation_energy_eV_per_atom": -0.802, "structure_is_by_analogy": true}, {"formula": "LaGe", "space_group": "Cmcm", "share_of_atoms": 0.4, "formation_energy_eV_per_atom": -0.942, "structure_is_from": "the Materials Project"}], "energy_above_that_mixture_meV_per_atom": 31}, "structure": {"cell": {"a": 11.382, "b": 4.298, "c": 10.927, "beta": 111.41}, "sites": [["La", "4i", 0.0888, 0, 0.4123], ["La", "4i", 0.3033, 0, 0.8538], ["Zn", "4i", 0.4255, 0, 0.1842], ["Ge", "4i", 0.0445, 0, 0.9117], ["Ge", "4i", 0.3419, 0, 0.3607]], "relaxed_in": "r²SCAN", "before_relaxation": {"source": "a calculated one from the Alexandria database", "space_group": "C2/m", "cell": {"a": 11.351, "b": 4.331, "c": 10.967, "beta": 112.15}, "sites": [["La", "4i", 0.0893, 0, 0.4125], ["La", "4i", 0.3041, 0, 0.8552], ["Zn", "4i", 0.4232, 0, 0.184], ["Ge", "4i", 0.0437, 0, 0.9108], ["Ge", "4i", 0.3423, 0, 0.3633]]}}, "notes_on_the_results": {"notes": ["DFT reaches this structure both by itself and after a learned potential has taken the relaxation's first steps. No distortion of lower symmetry was looked for, except any that an order of spins or orbitals brings, so the crystal may be unstable against one.", "The magnetic order is undecided, since a rougher run with opposed spins, which are slight within the atomic spheres, ended near or below parallel spins and wasn't followed up. DFT often gives a metal weak moments that the real one lacks, so this one's may not be real."]}, "run_times": {"relaxation_and_ground_state": ["The learned potential PET-MAD, first guess at the structure, which DFT may not use (10 atoms): 14 s on 4 vCPUs (AMD EPYC).", "r²SCAN single point, 3 runs (10 atoms): from 12 s (128 k-points, light settings) to 58 s (40 k-points, spin-polarised) on 4 vCPUs, summing to 91 s.", "r²SCAN single point, 9 runs: from 10 s (10 atoms, 128 k-points, spin-polarised, light settings) to 33 s (10 atoms, 400 k-points, spin-polarised) on 16 vCPUs (AMD EPYC), summing to 2.8 min.", "r²SCAN relaxation, 3 runs (10 atoms): from 12 s (180 k-points, 4 steps) to 38 s (180 k-points, spin-polarised, 6 steps) on 16 vCPUs (AMD EPYC), summing to 72 s.", "r²SCAN single point with band energies (10 atoms, 400 k-points, bands at 282 k-points, spin-polarised): 60 s on 16 vCPUs (AMD EPYC).", "Together these used 87 vCPU-minutes."]}}